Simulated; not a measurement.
{"formula": "Zr2Cr4Si5", "space_group": "Ibam", "property": "vacancy", "of": {"defect": "Si vacancy", "site": ["Si", "8j", 0.0744, 0.5633, 0], "charge": 0}, "method": {"name": "r²SCAN supercell, relaxed in a fixed cell", "program": "dft", "known_error": "In 25 pure metals the vacancy's energy was 0.3 eV from the measured one on average and up to 1.1 eV off; no alloy or metallic compound was checked, and of magnetic compounds only two oxides, whose O vacancies were 0.3 and 0.9 eV too high."}, "notes": ["It is in an antiferromagnetic supercell of 88 atoms that repeats every 9.3 Å.", "In the compound the chemical potential of Si is at most its element's, and wherever it is lower, the vacancy costs less by as much.", "An element's sites are numbered in the order in which the structure lists them.", "The remaining notes are on the crystal's structure and ground state.", "r²SCAN puts the magnetic metals Cr, Fe and Co too low in energy beside many of their compounds, so one that has been made can seem unstable, most of all where that element is among its competing phases.", "r²SCAN can give a metal moments that are too large, or that the real one lacks, and can choose the wrong order."], "caution": "The crystal's structure or ground state is in some doubt; see the notes after the results.", "values": {"formation_energy_with_its_atom_put_in_its_element_eV": 1.87, "the_same_with_no_atom_moved_eV": 2.2, "element_as": "Si (space group Fd-3m)", "change_of_net_moment_muB": 0.5}, "structure": {"cell": {"a": 7.671, "b": 16.182, "c": 4.983}, "sites": [["Zr", "8j", 0.1226, 0.1416, 0], ["Cr", "8g", 0, 0.3098, 0.25], ["Cr", "8j", 0.2456, 0.4391, 0], ["Si", "4a", 0, 0, 0.25], ["Si", "8j", 0.0744, 0.5633, 0], ["Si", "8j", 0.2062, 0.7882, 0]], "relaxed_in": "r²SCAN", "starting_structure": "a measured one from the Crystallography Open Database"}, "ground_state": {"method": "r²SCAN", "program": "dft", "energy_above_hull_meV_per_atom": 18, "magnetic_order": "antiferromagnetic"}, "notes_on_the_results": {"notes": ["Of the sites that DFT relaxed, the cheapest is Si2.", "Relaxing moves the nearest atoms: 3 Si by 0.11 Å inwards on average; 5 Cr by between 0.03 Å inwards and 0.13 Å outwards; 1 Zr by 0.18 Å inwards.", "A learned potential (PET-OMat) gave DFT its first guesses, and found no other low minimum by pushing the atoms around this vacancy. Also relaxed: Si1, 1.12 eV higher (its largest move is Si's 0.07 Å); Si3, 1.13 eV higher (its largest move is Zr's 0.21 Å). That comparison is only on the relaxation's coarser k-points.", "The remaining notes are on the crystal's structure and ground state.", "In its magnetic order, a distortion shifts atoms by up to 0.03 Å, which is averaged out in the structure that is given."]}, "run_times": {"this_property": ["The learned potential PET-OMat, relaxations of a supercell with a vacancy (87 atoms, 3 defect positions): 32 s on 16 vCPUs (AMD EPYC).", "r²SCAN relaxation in a fixed cell, 4 runs (18 k-points, spin-polarised): from 3.2 min (88 atoms, 4 steps) to 5.4 min (87 atoms, 6 steps) on 16 vCPUs (AMD EPYC), summing to 16 min.", "r²SCAN single point, 5 runs (spin-polarised): from 33 s (22 atoms, 72 k-points) to 3.7 min (22 atoms, 560 k-points) on 16 vCPUs (AMD EPYC), summing to 13 min.", "r²SCAN single point (87 atoms, 140 k-points, spin-polarised): 12 min on 32 vCPUs (AMD EPYC).", "Together these used 14 vCPU-hours.", "Its runs, timed or not, include those on the perfect crystal, but not any shared ones behind its element's energy."]}}